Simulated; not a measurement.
{"property": "core-level binding energies and their shifts (XPS)", "surface": "Si(100)-(2×1), with one H on each dimer atom", "species": "ClF3 (chlorine trifluoride), after a reaction on the surface. It is split into Cl (bonded to the surface's Si) and 3 × F (bonded to the surface's Si). Within the adsorbate 3 Cl–F bonds opened. Within the slab 2 Si–Si bonds opened.", "structure_from": "r²SCAN+rVV10 in our DFT code relaxed it, after a search with a learned potential. That search was for the whole adsorbate and met this product on the way, so other products may lie lower, and the barrier to it wasn't calculated. In that functional it lies at -11.08 eV from the clean slab and the free adsorbate.", "series": ["Core levels of the products of the adsorption of fluorinating gases on Si(100)-(2×1), with one H on each dimer atom, changing the gas", "Core levels of the products of the adsorption of the compounds MF3 on Si(100)-(2×1), with one H on each dimer atom, changing the central atom M", "Core levels of the products of the adsorption of ClF3 on H-ended (100) faces, changing the semiconductor", "Core levels of the products of the adsorption of ClF3 on H-ended Si, changing the face", "Core levels of the products of the adsorption of ClF3 on the metals, nitrides and oxides that meet in selective deposition, changing the surface", "Core levels of the products of the adsorption of ClF3 on Si(100), changing how the surface is ended"], "slab": "The slab was cut from the bulk crystal, with 7 atomic layers and an H-capped back. The lowest 2 layers and their H are held. Here its cell has 56 Si, 24 H, Cl and 3 F in all, on 1.18 nm², which makes 0.85 of the added species per nm². This is the flat monohydride, whereas a wafer that was last cleaned in HF is rougher and richer in H.", "definition": "A binding energy is the energy that takes one electron out of that atom's core shell, with the other electrons relaxed and the nuclei held, as in the main line of an X-ray photoelectron spectrum (XPS). It counts from the clean face's vacuum level, with the substrate's own lines held where they are on the clean face, as spectra are aligned in practice. A measured spectrum counts from the sample's Fermi level, and so lies several eV lower, so it's the distances between the lines here, the substrate's included, that compare with one. A shift is this line less the other, so that a positive one is a higher binding energy. Its initial-state part is the change in the depth of the shell's Kohn–Sham level without a hole, and its final-state part is the rest, which is negative where the hole is better screened. Satellites, multiplets and vibrations are left out.", "method": "Plane-wave PAW DFT in VASP 6.6.1, in r²SCAN, HSE06 and PBEsol, all on that one structure, with a cutoff of 450 eV, real-space projectors, Gaussian smearing of 0.05 eV, a shifted 2×2 mesh, and the Coulomb kernel cut off across the vacuum. The PAW files are Si_GW, H, Cl_GW and F. Each energy is the difference of two self-consistent total energies, with and without the hole (ΔSCF). The hole is spherical and has no spin, and the rest of the core is frozen. The runs have no spin. The electron leaves the slab. Our own classical correction turns the thin slab, with a hole in every cell, into a thick solid with one hole. It treats the hole as a charge in a layered dielectric (after Komsa and Pasquarello, Phys. Rev. Lett. 110, 095505, 2013), whose permittivity is the slab's own answer to a field in r²SCAN. With a hole the bands' fillings are held, with few or no empty bands, so VASP's warnings of too few bands and of their order are expected. The energy is minimised until a step gains under 3 meV, or for at most 16 steps (twice, if those still gain over 30), in PBEsol from the ground state's orbitals, and then in each other functional from the last one's. That aims at the state which grows out of the ground state, though where the hole pulls an empty level down, electrons can drift into it. HSE06 took one point of that mesh, plus r²SCAN's change from there to the whole mesh. Charges are Bader's, from critic2, and count the hole's own. They're only a rough guide to a shift, since a hole makes its atom's basin swell, and the border between two atoms of one element moves easily. So a species' gain of Bader electrons overstates what the hole draws from the slab, most of all where its atom is bonded to the surface. A bond here is a distance within about 0.4 Å of the sum of two covalent radii.", "scale": "The calculation gives only differences, so each functional is made to match one measured line of each element, which no shift depends on: Cl 2p3/2 at 207.39 eV in HCl gas (as given by Beach, 1985); F 1s at 694.31 eV in HF gas (as given by Beach, 1985); Si 2p3/2 at 107.1 eV in SiH4 gas (our estimate from the 107.3 eV that Ozaki et al., 2016 give for Si 2p, which we take for the doublet's centre).", "known_errors": "Our lab check was on bare and ended faces of Si, Ge, diamond and SiC, small organic molecules on Si and Ge, and bare III–V faces. r²SCAN missed 31 measured shifts between two lines of one element in one sample by 0.12 eV on average, or 25% of their mean size (HSE06 by 0.12 eV and PBEsol by 0.14 eV), and by 0.6 at most, and had the right sign in 24 of the 25 of 0.2 eV or more. It missed 6 distances between lines of unlike elements by 0.17 eV on average, or 0.06% (HSE06 by 0.16 eV and PBEsol by 0.24 eV), and by 0.3 at most. In a change of those from one species or surface to another it missed by 0.23 eV, or 25% of the changes' mean size. That met our own marks. On the molecules by which we chose the PAW files, r²SCAN's shifts differed on average from those of all-electron PySCF, whose whole core relaxes, by 0.09 eV for Cl (3%; 7 molecules; 0.03 eV in the final-state part alone), 0.03 eV for F (3%; 8 molecules; 0.01 eV in the final-state part alone) and 0.18 eV for Si (7%; 6 molecules; 0.11 eV in the final-state part alone). In tests on a few insulators and semiconductors, a line moved by 0.03 eV on average and 0.16 at most with the holes twice as far apart, at the same coverage (21 holes, in PBEsol); by 0.03 eV on average and 0.10 at most with a thicker slab (9 holes, in PBEsol); by 0.01 eV on average and 0.08 at most with a finer k-mesh (15 holes, in PBEsol); by 0.03 eV on average and 0.13 at most with a cutoff of 600 eV and exact projectors (9 holes, in r²SCAN). No shift of a surface species from a free molecule was checked against measurements, and such a one also has the error of the face's vacuum level. The lines are for this coverage, and include the field of the species in the other cells. In three PBEsol tests outside metals, a quarter of the coverage moved a line by 0.14 to 0.37 eV, or 14 to 27% of the species' change to the vacuum level. A line also depends on its structure: bonds 0.02 Å shorter moved one molecule's Hf 4f by 0.22 eV.", "substrate": {"about": "Its own lines are of a hole on one atom near the clean slab's middle, which is only 4 Å under its outermost atoms, moved by their initial-state shifts to the mean of that element's atoms there.", "binding_energy_eV": {"Si 2p3/2": {"r²SCAN": 103.85, "HSE06": 103.91, "PBEsol": 103.99}}, "standard_deviation_of_those_atoms'_levels_in_r²SCAN_eV": {"Si": 0.17}, "electronic_permittivity_in_the_slab's_middle_in_r²SCAN": 11.3, "change_of_the_vacuum_level_from_the_clean_face's_in_r²SCAN_eV": 0.43}, "lines": [{"line": "Cl 2p3/2", "atom": "Cl1", "which_is": "Cl, bonded to Si of the surface", "atoms_like_it_with_itself": 1, "bond_lengths_ang": {"surface Si": [2.06]}, "height_over_the_clean_face's_outermost_heavy_atom_ang": 1.8, "binding_energy_eV": {"r²SCAN": 203.82, "HSE06": 203.76, "PBEsol": 203.79}, "shifts": [{"from": "free ClF3's Cl bonded to 3 F", "eV": {"r²SCAN": -8.96, "HSE06": -9.36, "PBEsol": -8.79}, "initial-state_part_in_r²SCAN_eV": -6.42, "final-state_part_in_r²SCAN_eV": -2.54}], "in_r²SCAN": {"bader_charge_without_and_with_the_hole_e": [-0.74, 0.0], "species'_gain_of_bader_electrons_with_the_hole": 0.27, "correction_for_the_hole's_images_already_included_eV": 2.62}}, {"line": "F 1s", "atom": "F2", "which_is": "F, bonded to Si of the surface", "atoms_like_it_with_itself": 3, "bond_lengths_ang": {"surface Si": [1.6]}, "height_over_the_clean_face's_outermost_heavy_atom_ang": 0.6, "binding_energy_eV": {"r²SCAN": 690.72, "HSE06": 690.59, "PBEsol": 690.61}, "shifts": [{"from": "free ClF3's F bonded to Cl (the mean of 3 such atoms, at 693.16 eV in r²SCAN, which lie from 692.35 to 694.77)", "eV": {"r²SCAN": -2.44, "HSE06": -2.52, "PBEsol": -2.56}, "initial-state_part_in_r²SCAN_eV": -1.27, "final-state_part_in_r²SCAN_eV": -1.17}], "in_r²SCAN": {"bader_charge_without_and_with_the_hole_e": [-0.86, -0.06], "species'_gain_of_bader_electrons_with_the_hole": 0.16, "range_of_the_like_atoms'_initial-state_shifts_from_this_one_eV": [-0.22, 0.02], "correction_for_the_hole's_images_already_included_eV": 2.47}}, {"line": "Si 2p3/2", "atom": "Si3", "which_is": "surface Si bonded to H and Si, and to 2 F of the species", "atoms_like_it_with_itself": 1, "bond_lengths_ang": {"H": [1.49], "Si": [2.33], "species F": [1.58, 1.6]}, "height_over_the_clean_face's_outermost_heavy_atom_ang": 0.8, "binding_energy_eV": {"r²SCAN": 106.4, "HSE06": 106.44, "PBEsol": 106.26}, "shifts": [{"from": "the substrate's own line", "eV": {"r²SCAN": 2.55, "HSE06": 2.53, "PBEsol": 2.27}, "initial-state_part_in_r²SCAN_eV": 1.25, "final-state_part_in_r²SCAN_eV": 1.3}], "in_r²SCAN": {"bader_charge_without_and_with_the_hole_e": [2.17, 1.74], "correction_for_the_hole's_images_already_included_eV": 2.44}}, {"line": "Si 2p3/2", "atom": "Si4", "which_is": "surface Si bonded to 3 Si, and to F of the species", "atoms_like_it_with_itself": 1, "bond_lengths_ang": {"Si": [2.32, 2.33, 2.39], "species F": [1.64]}, "height_over_the_clean_face's_outermost_heavy_atom_ang": -1.3, "binding_energy_eV": {"r²SCAN": 104.98, "HSE06": 105.04, "PBEsol": 105.0}, "shifts": [{"from": "the substrate's own line", "eV": {"r²SCAN": 1.13, "HSE06": 1.13, "PBEsol": 1.0}, "initial-state_part_in_r²SCAN_eV": 0.76, "final-state_part_in_r²SCAN_eV": 0.37}], "in_r²SCAN": {"bader_charge_without_and_with_the_hole_e": [0.68, -0.36], "correction_for_the_hole's_images_already_included_eV": 2.25}}, {"line": "Si 2p3/2", "atom": "Si5", "which_is": "surface Si bonded to H and 2 Si, and to Cl of the species", "atoms_like_it_with_itself": 1, "bond_lengths_ang": {"H": [1.49], "Si": [2.35, 2.35], "species Cl": [2.06]}, "height_over_the_clean_face's_outermost_heavy_atom_ang": 0.1, "binding_energy_eV": {"r²SCAN": 104.97, "HSE06": 105.01, "PBEsol": 104.96}, "shifts": [{"from": "the substrate's own line", "eV": {"r²SCAN": 1.12, "HSE06": 1.1, "PBEsol": 0.97}, "initial-state_part_in_r²SCAN_eV": 0.6, "final-state_part_in_r²SCAN_eV": 0.52}], "in_r²SCAN": {"bader_charge_without_and_with_the_hole_e": [1.34, 0.21], "correction_for_the_hole's_images_already_included_eV": 2.38}}], "agreement_of_the_functionals": {"shifts_whose_sign_they_agree_on": 5, "shifts_whose_sign_they_disagree_on": 0, "their_mean_span": "0.25 eV, or 8% of the shifts' mean size"}, "clean_face's_top_atoms'_binding_energies_in_r²SCAN_eV": ["Si bonded to H and 3 Si, 0.0 Å deep: 104.12", "Si bonded to 4 Si, 1.2 Å deep: 103.87"], "structure": {"about": "In Å, with z along the outward normal. The atoms with lines are numbered, and the rest of the species and the slab's nearest atoms follow.", "cell_ang": [[10.872, 0.0, 0.0], [0.0, 10.872, 0.0], [0.0, 0.0, 21.0]], "atoms": ["Cl1 0.00 0.00 0.00", "F2 -3.13 3.46 -1.20", "Si3 -3.53 1.92 -1.06", "Si4 -0.59 3.36 -3.09", "Si5 0.74 -0.80 -1.75", "F -1.18 2.18 -2.12", "F -2.70 1.35 0.16", "H -4.95 1.94 -0.63", "H 1.76 -1.80 -1.33", "Si 0.62 2.02 -4.56", "Si -3.60 0.61 -3.00", "Si 1.12 4.29 -1.81", "Si -0.85 -1.99 -3.01", "Si 1.91 0.76 -3.06", "Si -2.16 4.73 -4.25", "H -5.11 4.95 -0.41", "Si -5.41 5.29 -1.83", "H -4.82 -0.87 -0.45", "H 0.69 4.67 -0.44", "Si -3.59 6.19 -3.03", "Si -4.45 -1.26 -1.85", "Si -4.95 2.02 -4.33"]}, "run_times": ["the ground state of a slab in VASP, in PBEsol and then r²SCAN, with its answer to a field (84 atoms): 421 s on 16 vCPUs (AMD EPYC).", "the ground state of a slab in VASP, in PBEsol and then r²SCAN and then HSE06 (84 atoms): 609 s on 16 vCPUs (AMD EPYC).", "a core hole of a slab in VASP, in PBEsol and then r²SCAN, 5 runs (84 atoms): 161 to 234 s each on 16 vCPUs (AMD EPYC, Intel Xeon).", "a core hole of a slab in VASP, in PBEsol and then r²SCAN and then HSE06, 5 runs (84 atoms): 239 to 523 s each on 16 vCPUs (AMD EPYC)."]}